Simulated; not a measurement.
{"formula": "PbTaF7", "space_group": "P2_1/m", "property": "band gap under pressure", "method": {"name": "r²SCAN, from cells of slightly less and more volume with the shape and atoms relaxed, at 0 K", "program": "dft", "known_error": "In our tests of r²SCAN on nine mostly stiff crystals without moments, the gap's dE/d ln V was on average 1.0 eV from the measured one and its dE/dP 7 meV per GPa, though a soft crystal's error per GPa can be many times that."}, "notes": ["The slopes leave out spin–orbit coupling, which can change them.", "The remaining notes are on the crystal's structure and ground state.", "The gap of a halide in r²SCAN is typically 25 to 35% too narrow, by our tests.", "With spin–orbit coupling a gap in r²SCAN is usually too narrow, so it needn't be nearer the real one than the gap without."], "structure": {"cell": {"a": 4.9, "b": 7.32, "c": 6.79, "beta": 93.92}, "sites": [["Pb", "2e", 0.0147, 0.25, 0.3187], ["Ta", "2e", 0.4639, 0.25, 0.7841], ["F", "2e", 0.1614, 0.25, 0.9488], ["F", "2e", 0.5937, 0.25, 0.5118], ["F", "2e", 0.6381, 0.25, 0.0543], ["F", "4f", 0.1969, 0.0774, 0.6403], ["F", "4f", 0.3264, 0.5303, 0.2097]], "relaxed_in": "r²SCAN", "starting_structure": "a calculated one from the Materials Project"}, "values": {"gap_slope_with_pressure_meV_per_GPa": -57.8, "gap_slope_with_log_volume_eV": 3.16, "least_direct_gap_slope_with_log_volume_eV": 3.19, "hydrostatic_bulk_modulus_GPa": 54.7}, "ground_state": {"method": "r²SCAN", "program": "dft", "energy_above_hull_meV_per_atom": 0, "band_gap_eV": 5.67, "band_gap_with_spin_orbit_eV": 5.27, "magnetic_order": "none"}, "notes_on_the_results": {"notes": ["With 2% less and more volume (steps of 0.02 in ln V), and the shape and atoms relaxed, the pressure changes by +1.16 and −1.03 GPa, which is a bulk modulus of 54.7 GPa. Each 1% of volume changes a by 0.45%, b by 0.23% and c by 0.32%, and the angles too.", "The r²SCAN gap changes by −67 meV when squeezed and by +59 meV when stretched, so dE/d ln V is 3.16 eV and dE/dP is −57.8 meV per GPa.", "The least direct gap changes by −64 meV when squeezed and by +64 meV when stretched, so its dE/d ln V is 3.19 eV and its dE/dP is −58.3 meV per GPa."]}, "run_times": {"this_property": ["r²SCAN relaxation in a fixed cell, 9 runs (18 atoms, 168 k-points): from 10 s (1 step) to 29 s (7 steps) on 16 vCPUs (AMD EPYC), summing to 3.2 min.", "r²SCAN single point with band energies, 3 runs (18 atoms): from 5 s (40 k-points, bands at 53 k-points) to 8 s (45 k-points, bands at 49 k-points) on 16 vCPUs (AMD EPYC), summing to 21 s.", "Together these used 57 vCPU-minutes."]}}